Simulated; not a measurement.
{"formula": "K2S", "space_group": "Fm-3m", "property": "band gap under pressure", "method": {"name": "r²SCAN+rVV10, from cells of slightly less and more volume with the shape and atoms relaxed, at 0 K", "program": "dft", "known_error": "In our tests of r²SCAN on nine mostly stiff crystals without moments, the gap's dE/d ln V was on average 1.0 eV from the measured one and its dE/dP 7 meV per GPa, though a soft crystal's error per GPa can be many times that."}, "notes": ["The remaining notes are on the crystal's structure and ground state.", "The gap in r²SCAN+rVV10 is typically 20 to 30% too narrow, by our tests."], "values": {"gap_slope_with_pressure_meV_per_GPa": 115, "gap_slope_with_log_volume_eV": -2.45, "least_direct_gap_slope_with_log_volume_eV": -3.45, "hydrostatic_bulk_modulus_GPa": 21.3}, "structure": {"cell": {"a": 7.358}, "sites": [["K", "8c", 0.25, 0.25, 0.25], ["S", "4a", 0, 0, 0]], "relaxed_in": "r²SCAN+rVV10", "starting_structure": "a measured one from the Crystallography Open Database"}, "ground_state": {"method": "r²SCAN+rVV10", "program": "dft", "energy_above_hull_meV_per_atom": 0, "band_gap_eV": 2.69, "magnetic_order": "none"}, "notes_on_the_results": {"notes": ["With 2% less and more volume (steps of 0.02 in ln V), and the shape and atoms relaxed, the pressure changes by +0.44 and −0.41 GPa, which is a bulk modulus of 21.3 GPa.", "The r²SCAN+rVV10 gap changes by +49 meV when squeezed and by −49 meV when stretched, so dE/d ln V is −2.45 eV and dE/dP is 115.0 meV per GPa.", "The least direct gap changes by +70 meV when squeezed and by −68 meV when stretched, so its dE/d ln V is −3.45 eV and its dE/dP is 162.2 meV per GPa."]}, "run_times": {"this_property": ["r²SCAN+rVV10 relaxation in a fixed cell, 3 runs (3 atoms, 7×7×7 k-mesh, 1 step): 4 to 7 s each on 4 vCPUs (AMD EPYC), summing to 17 s.", "r²SCAN+rVV10 single point with band energies, 3 runs (3 atoms, 5×5×5 k-mesh, bands at 21 k-points): 4 to 6 s each on 4 vCPUs (AMD EPYC), summing to 15 s.", "Together these used 2.1 vCPU-minutes."]}}